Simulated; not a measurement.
{"formula": "Yb3Pd4", "space_group": "R-3", "property": "orbital make-up of the electronic states", "method": {"name": "r²SCAN, with Löwdin's projections of the states", "program": "our DFT code", "known_error": "In our tests on 61 crystals, our DFT code and VASP agreed within 0.05 eV on a centre and 1 point on a share nine times in ten, but another choice of orbitals often changes a share by 10 to 60% of itself, and typically moves a centre by 0.1 eV, or by 0.3 for an early metal's d and 0.7 for a metal's p."}, "notes": ["Our DFT code projects the states on free atoms' orbitals, made orthogonal by Löwdin's method, and our own script averages over energy, so counts and shares are approximate.", "A shell's centre is the mean energy of the middle 80% of its filled states, over all its element's atoms, and its marks are the means around their 10% and 90% points. Its count includes its share of the bonds, so a formally empty shell has one too.", "Energies are from the Fermi level, and states are counted down to −12 eV, or −17 for Yb 5d. A shell may have gaps between its marks, so its centre is a mean and needn't be a level. Weight in a distant band can pull a mark far out, and the centre too.", "Densities of states are of both spins, and are converged to about 5%, except beside narrow peaks and in dips. Those at the Fermi level are averaged over about 0.1 eV, so beside a steep edge they take in its tail.", "The rest of the states lies in shells that aren't named, such as most elements' outer s, or in no orbital, as between the atoms. Most metals' empty p shells aren't projected on, so their neighbours' counts and shares take in part of that weight.", "The d shell of Yb is wide enough to take in part of the neighbours' states, so its weight in the filled states and at the Fermi level can be too high.", "These states are calculated without spin–orbit coupling, which would split Yb 4f.", "The remaining notes are on the crystal's structure and ground state.", "r²SCAN binds trivalent Yb too weakly, by about 0.6 eV for each Yb atom beyond its usual error, and divalent YbCl₂ by 0.4, in our tests against measurement. It also puts Yb's filled 4f levels too high, which narrows the gap of a compound of divalent Yb or closes it.", "r²SCAN can give a metal moments that are too large, or that the real one lacks, and can choose the wrong order."], "caution": "The crystal's structure or ground state is in some doubt; see the notes after the results.", "values": {"filled_shells": {"Yb 5d": {"electrons_per_atom": 1.7, "centre_eV": -2.64, "lower_mark_eV": -4.2, "upper_mark_eV": -0.5}, "Yb 4f": {"electrons_per_atom": 13.5, "centre_eV": -0.79, "lower_mark_eV": -1.2, "upper_mark_eV": -0.4}, "Pd 4d": {"electrons_per_atom": 9.3, "centre_eV": -3.0, "lower_mark_eV": -4.0, "upper_mark_eV": -1.8}}, "states_at_the_fermi_level_per_eV_per_atom": 2.14, "mean_states_per_eV_per_atom_in_ranges_from_the_fermi_level": {"−1.5 to 0 eV": 4.21, "−0.3 to 0 eV": 1.34, "0 to 0.3 eV": 0.85, "0 to 1.5 eV": 0.56}, "shares_at_the_fermi_level_percent": {"Yb 4f": 84, "Yb 5d": 7, "Pd 4d": 4, "the rest": 4}, "states_at_the_fermi_level_per_eV_per_atom_of_its_element": {"Yb 5d": 0.37, "Yb 4f": 4.21, "Pd 4d": 0.15}}, "structure": {"cell": {"a": 13.056, "c": 5.71}, "sites": [["Yb", "18f", 0.0414, 0.2102, 0.2359], ["Pd", "3a", 0, 0, 0], ["Pd", "3b", 0, 0, 0.5], ["Pd", "18f", 0.0512, 0.2681, 0.7198]], "relaxed_in": "r²SCAN", "starting_structure": "a calculated one from the Materials Project"}, "ground_state": {"method": "r²SCAN", "program": "our DFT code", "energy_above_hull_meV_per_atom": 9, "magnetic_order": "ferromagnetic", "kind_of_order_is_decided_in_this_method": false}, "notes_on_the_results": {"notes": ["Within 1.5 eV of the Fermi level the density of states, per eV and atom and averaged over about 0.1 eV, is highest (15.49) at −0.85 eV. It stays above half of that from −0.97 to −0.78 eV. Within 1.5 eV of the Fermi level it is lowest (0.34) at +0.80 eV.", "The remaining notes are on the crystal's structure and ground state.", "The magnetic order is undecided, since the lowest states are too close to rank with confidence.", "Spin–orbit coupling takes the ground state's density of states at the Fermi level from 2.14 to 2.57 per eV per atom. So large a change may come from a sharp peak, and is then unreliable.", "Spin–orbit coupling takes the ground state's largest spin moment from 0.39 to 0.27 μB."]}, "run_times": {"this_property": ["Our DFT code, r²SCAN single point with density of states (14 atoms, 7×7×7 k-mesh, 13×13×13 k-mesh for the density of states, spin-polarised): 6.6 min on 16 vCPUs (AMD EPYC)."]}}